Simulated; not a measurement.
{"step": "AlH3(N(CH3)3)* → AlH2(N(CH3)3)* + H*", "covered_by": "Me-amd*, 5 in the cell, or 3.1 a nm²", "abbreviations": {"Me-amd": "N,N'-dimethylacetamidinate, C4H9N2"}, "face": "Ru(0001)", "about": "Part of a network of reactions for the thermal atomic layer deposition of Ru on itself. The slab was cut from the crystal at rev-vdW-DF2's lattice (a = 2.711, c = 4.276 Å), and is 6.4 Å thick, with its lowest 50% of atoms held. In rev-vdW-DF2's tests of this slab with Cl, CO and an adatom, a finer k-mesh than the energies' moved an energy of adsorption by up to 0.01 eV (0.5%), a wider cell (where the site was the same) by 0.01 eV (0.6%), and more held layers by 0.07 eV (3.3%), where the percentages are of those energies' mean size.", "method": "Plane-wave PAW DFT in our DFT code. rev-vdW-DF2 made the structures and vibrations, from starts that learned potentials proposed, and r²SCAN+rVV10, optB88-vdW and RPBE are single points on those structures. optB88-vdW is close kin to rev-vdW-DF2, so their agreement shows little. RPBE has no dispersion, so it binds large fragments too weakly, to the slab and to each other. A star marks what is adsorbed. Energies are electronic, with no zero-point energy unless they say so. PET-MAD ran with D3 dispersion. The slab is Ru100, with its lowest 50 atoms held, in a cell of 1.59 nm² by 25 Å, with a dipole correction. Its k-mesh is 2×2 shifted for structures and 3×3 shifted for energies, which are extrapolated from a Gaussian smearing of 0.2 eV. Each energy had a search for lower electronic states. rev-vdW-DF2's also tested for a magnet, and the other methods have spin only where it found one. In a bond or a structure the slab's atoms are marked (s) and the layer's (l), and z is from the slab's highest atom under the layer alone. Atoms count as bonded within 1.22 times the sum of their covalent radii plus 0.1 Å, and hollows of different stacking aren't told apart. Wavenumbers are with the slab held still, so by the reduced mass the stretch of a bond to one of its atoms is too low, by up to about half where that atom is much the lighter. The layer is held still too, so the stretch of a heavy atom's bond to one of its light atoms can be several times too low. The layer's copies are spectators, and whatever the equation names is added to them. Every structure has that same count, which stay whole on the slab but are arranged anew, and its energy is taken against the layer alone, as its own search arranged it, which needn't be the lowest way. What is added can squeeze the spectators into the rest of a small cell, which can cost more than on a wide face at this coverage. Only a metal atom that is added, bare or in a complex, may bond to spectators, and not if one of its ligands is their like. Any other bond to one counts as another species, and so as another step. Whether such a layer would form, or last at a process's temperature, isn't tested here. Each reactant and product is at its lowest found, in a cell of its own with the whole layer. But AlH3(N(CH3)3)* was sought by landing the free molecule, so a lower form may lie behind a barrier. A path may pass through such a form, and the values still count from the given one.", "the_layer_alone_in_rev-vdW-DF2": {"copies_by_their_bonds": {"N to 1 Ru (×2)": 3, "N to 1 Ru; N to 2 Ru": 2}}, "search": "The learned potential PET-MAD began 18 scans and 40 guesses with the bonds half made, tried tops in 64 further arrangements of the spectators, and refined the lowest. DFT tried 3 of its lowest paths, and a lower one may exist. Moves between sites, of the spectators too, are taken to be faster than the step.", "known_errors": ["Against 15 barriers of small molecules on Ru, Rh, Ir and NiAl, derived from measurements (three are those of functionals that match molecular beams, one of them RPBE), the mean absolute error was 0.41 eV (46% of the mean size) in rev-vdW-DF2, 0.50 (55%) in r²SCAN+rVV10, 0.35 (39%) in optB88-vdW and 0.16 (18%) in RPBE. On average rev-vdW-DF2 put the 7 from the gas 0.56 eV (77%) too low, the 5 splittings on the surface 0.29 eV (31%) too low and the 3 recombinations 0.28 eV (22%) too high. In rev-vdW-DF2, 29 differences between them of over 0.2 eV (0.87 on average) were 58% off, and 86% had the right sign. So rev-vdW-DF2 missed our pass mark (0.2 eV and 25%, with differences under 50% off and 85% right in sign). RPBE met it. Trends between faces are barely tested. No measured case had a halogen, a precursor or a large ligand, or was on Mo or a silicide.", "In all 26 whole reactions that were checked against tabulated enthalpies (of metal halides, carbonyls and RuO₄), all four methods put the way from the gaseous precursor to the film too far uphill, by a mean 1.6 to 1.9 eV a molecule (47% to 57% of the mean size). Their spread doesn't show this error, and how it's shared among the steps is unknown.", "That check is of clean faces. Among spectators only two values were checked, water's binding among O on Ru and CO's barrier to burning among O on Rh (with 0.44 of a layer, against the measured 0.5), and the mean absolute error was 0.18 eV (20% of the mean size) in rev-vdW-DF2, 0.33 (37%) in r²SCAN+rVV10, 0.18 (21%) in optB88-vdW and 0.27 (30%) in RPBE. These are too few for a pass.", "A lower arrangement may exist. A fragment that is no step's reactant has seldom had such a start.", "Of 161 random states and tops on covered faces, a search twice as long from another seed found one lower by over 0.1 eV for 29 (18%), by 1.12 eV at most, and only a higher one for 25. It found one for 1 of the 2 that had none.", "In 14 random cases with no spin in the narrower cells, VASP's r²SCAN+rVV10 gave the saddles' heights over their two ends within 0.008 eV of this program's on average (1.0% of their mean size), and 0.04 eV at worst."], "outcome": "The top is a saddle that was converged on DFT's forces, with a negative curvature along its mode. DFT relaxations from its two sides gave the structures before and after it. Those could stop at 0.05 eV/Å, so either may be a shelf and no true minimum.", "top_above_the_reactants_eV": {"covered": {"rev-vdW-DF2": 0.16, "r²SCAN+rVV10": 0.18, "optB88-vdW": 0.19, "RPBE": 0.18, "range": "0.03 eV, 17% of their mean size (0.03 eV without RPBE)"}, "clean": {"rev-vdW-DF2": 0.1, "r²SCAN+rVV10": 0.11, "optB88-vdW": 0.12, "RPBE": 0.12}}, "top_above_the_free_molecule_eV": {"covered": {"rev-vdW-DF2": -2.08, "r²SCAN+rVV10": -2.7, "optB88-vdW": -1.94, "RPBE": 0.51, "range": "3.21 eV, 178% of their mean size (0.76 eV without RPBE)", "signs": "differ, but only by RPBE's"}, "clean": {"rev-vdW-DF2": -4.06, "r²SCAN+rVV10": -4.65, "optB88-vdW": -3.84, "RPBE": -2.91}}, "rise_of_the_top_from_the_clean_face_eV": {"rev-vdW-DF2": 1.98, "r²SCAN+rVV10": 1.95, "optB88-vdW": 1.91, "RPBE": 3.43, "range": "1.52 eV, 66% of their mean size (0.07 eV without RPBE)", "signs": "agree"}, "entrance": {"about": "A rough estimate of what it costs to get through the layer. PET-MAD pressed the molecule through the layer onto the slab and lifted it off in several ways, and DFT relaxed only the highest point of the lowest one or two, with the height of its centre held and springs that keep its bonds from stretching far, which can raise it. A point whose layer then moved by over 0.8 Å is passed over, so the easiest way in may be lower. It lay 3.3 Å from the slab. That is no saddle, it includes any rearranging of the layer, and the factor has no entropy. The layer moved by up to 0.7 Å in that relaxation, so a point further in may lie higher.", "above_the_free_molecule_eV": {"rev-vdW-DF2": 0.1, "r²SCAN+rVV10": -0.03, "optB88-vdW": -0.03, "RPBE": 1.63, "range": "1.66 eV, 371% of their mean size (0.13 eV without RPBE)", "signs": "too near zero to tell"}, "°C": [200, 300, 400], "log10_Boltzmann_factor": {"rev-vdW-DF2": [-1.1, -0.9, -0.8], "r²SCAN+rVV10": [0.0, 0.0, 0.0], "optB88-vdW": [0.0, 0.0, 0.0], "RPBE": [-17.4, -14.3, -12.2], "range": [17.4, 14.3, 12.2], "range_without_RPBE": [1.1, 0.9, 0.8]}}, "rates": {"about": "By transition-state theory, at kT/h over the highest in free energy of the top and the two sides, with no tunnelling, diffusion or count of equivalent paths. Where two fragments meet, a constant is per site, and is to be multiplied by both coverages. The adsorbate's atoms vibrate harmonically on a rigid slab, with imaginary modes and those under 50 cm⁻¹ raised to that, which understates the entropy of what is loosely bound. They leave out the layer's own vibrations and the entropy of its arrangements. The products apart have no energy here, so no rise to them is counted.", "°C": [200, 300, 400], "forward": {"rev-vdW-DF2_zero_point_change_to_the_top_eV": -0.06, "rev-vdW-DF2_prefactor_over_the_top_at_300_°C_per_s": "1.9e+13", "log10_rate_constant_per_s": {"rev-vdW-DF2": [12.2, 12.4, 12.6], "r²SCAN+rVV10": [11.9, 12.2, 12.5], "optB88-vdW": [11.9, 12.2, 12.4], "RPBE": [12.0, 12.3, 12.5], "range": [0.3, 0.2, 0.2], "range_without_RPBE": [0.3, 0.2, 0.2]}}, "from_the_gas": {"about": "Of an ideal gas that is trapped at every collision, and then either leaves or takes this step, on 15 sites a nm². It assumes a free way to where the path begins, which may be a ready hole in the layer, so the real chance may be orders of magnitude lower, as by the entrance's factor.", "collisions_per_site_and_s_at_10_Pa": [8600.0, 7800.0, 7200.0], "log10_chance_per_collision_if_the_way_in_is_free": {"rev-vdW-DF2": [0.0, 0.0, 0.0], "r²SCAN+rVV10": [0.0, 0.0, 0.0], "optB88-vdW": [0.0, 0.0, 0.0], "RPBE": [-11.1, -9.9, -9.1], "range": [11.1, 9.9, 9.1], "range_without_RPBE": [0.0, 0.0, 0.0]}}}, "in_rev-vdW-DF2": {"apart": {"AlH3(N(CH3)3)*": "Al to 3 Ru; H to 1 Ru (×3)", "H*": "H to 3 Ru"}, "along_the_path": {"before": {"eV_against_the_top_on_the_structures_mesh": -0.16, "parting_Al1–H17_Å": 1.85, "bonded": "Al to 3 Ru; H to 1 Ru (×3)"}, "top": {"eV_against_the_top_on_the_structures_mesh": 0.0, "parting_Al1–H17_Å": 2.61, "bonded": "Al to 3 Ru; H to 1 Ru (×3)"}, "after": {"eV_against_the_top_on_the_structures_mesh": -0.07, "parting_Al1–H17_Å": 3.12, "bonded": "Al to 3 Ru; H to 1 Ru (×2); H to 3 Ru"}}, "at_the_top": {"bonds_to_the_slab_Å": {"Al1–Ru(s)": [2.41, 2.45, 2.46], "H15–Ru(s)": [1.74], "H16–Ru(s)": [1.72], "H17–Ru(s)": [1.66]}, "own_bonds_Å": {"Al1–N6": 2.09, "C2–N6": 1.48, "N6–C7": 1.49, "N6–C11": 1.48, "Al1–H15": 1.81, "Al1–H16": 1.84}, "bader_charge_e": 0.79, "bader_charges_e": {"Al1": 2.02, "C2": 0.28, "N6": -1.12, "C7": 0.28, "C11": 0.28}, "work_function_eV": {"the_layer_alone": 2.63, "with_it": 2.04}, "wavenumbers_cm-1": "420i 78 113 126 144 161 176 209 219 253 273 282 305 401 418 431 480 488 506 804 910 979 981 1010 1029 1080 1083 1209 1221 1228 1386 1390 1416 1423 1428 1429 1442 1448 1457 1522 1594 1809 2912 2916 2921 3021 3025 3035 3056 3085 3103", "to_the_nearest_spectators_Å": ["H13–H(l) 1.94", "H4–H(l) 1.95", "H17–H(l) 2.22"], "structure_Å": "Al1 0.00 0.00 1.76; C2 -1.24 -0.38 4.41; H3 -1.85 0.50 4.21; H4 -1.70 -1.25 3.94; H5 -1.16 -0.54 5.50; N6 0.12 -0.17 3.84; C7 0.68 1.06 4.46; H8 1.71 1.22 4.12; H9 0.08 1.93 4.16; H10 0.67 0.96 5.56; C11 0.96 -1.35 4.15; H12 0.94 -1.55 5.24; H13 1.99 -1.17 3.82; H14 0.57 -2.21 3.60; H15 0.05 1.81 1.70; H16 -1.62 -0.86 1.68; H17 2.23 -1.28 1.32; Ru(s) -1.47 -0.77 -0.03; Ru(s) 1.40 -0.78 -0.03; Ru(s) -0.01 1.68 -0.04; H(l) 2.95 0.25 2.93; H(l) -1.50 -3.14 3.47; H(l) 3.13 -3.11 2.18"}}, "notes": ["Some of the clean face's values are from a cell of another width.", "In RPBE the reactant lies above the free molecule at this structure, so barriers and rates from that state mean little there."], "doubts": ["Some of these results are doubtful; see the notes after them."], "notes_on_the_results": {"doubts": ["On PET-MAD 41 of 112 starts of AlH3(N(CH3)3)* on the clean face broke up, so it may split as it lands. Its state is only the lowest that stayed whole."]}, "run_times": ["a search for a fragment's layers with the learned potential PET-MAD (220 atoms): 5,787 s on 16 vCPUs (AMD EPYC).", "anneals by molecular dynamics, and relaxations with a learned potential, and not DFT (175 atoms): 136 s on one shared H100.", "relaxations with a learned potential, and not DFT (175 atoms): 3 s on one shared H100.", "rev-vdW-DF2 relaxation of a slab in our DFT code, 4 runs (175 atoms): 212 to 501 s each on 16 vCPUs (AMD EPYC).", "rev-vdW-DF2 single point on a slab in our DFT code, with a search for lower electronic states, 3 runs (175 to 192 atoms): 58 to 1,034 s each on 16 vCPUs (AMD EPYC).", "a search for a fragment's poses with the learned potential PET-MAD (117 atoms): 1,954 s on 16 vCPUs (Intel Xeon).", "a search for a step's saddles with the learned potential PET-MAD, 2 runs (117 to 192 atoms): 1,789 to 2,739 s each on 16 vCPUs (Intel Xeon).", "a search for a fragment's poses among spectators with the learned potential PET-MAD (192 atoms): 3,484 s on 16 vCPUs (Intel Xeon).", "rev-vdW-DF2 search for a saddle and its ends in our DFT code, with the learned potential PET-MAD choosing the steps (192 atoms): 2,591 s on 16 vCPUs (Intel Xeon).", "r²SCAN+rVV10 single point on a slab in our DFT code, with a search for lower electronic states, 2 runs (175 to 192 atoms): 311 to 1,198 s each on 16 vCPUs (AMD EPYC, Intel Xeon).", "optB88-vdW single point on a slab in our DFT code, with a search for lower electronic states, 2 runs (175 to 192 atoms): 117 to 198 s each on 16 vCPUs (AMD EPYC, Intel Xeon).", "RPBE single point on a slab in our DFT code, with a search for lower electronic states, 2 runs (175 to 192 atoms): 86 to 97 s each on 16 vCPUs (AMD EPYC).", "rev-vdW-DF2 force constants of an adsorbate by finite differences in our DFT code, 3 runs (192 atoms): 1,190 to 2,816 s each on 16 vCPUs (AMD EPYC, Intel Xeon)."]}